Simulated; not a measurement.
{"formula": "Ru2HfGa", "space_group": "P4/mmm", "property": "Bader charges", "method": {"name": "r²SCAN, with Bader's analysis of the density", "program": "our DFT code", "known_error": "In our tests on over 100 crystals, our DFT code's and VASP's mean charges of an element differed by 0.01 e in the median, and by about 0.3 e at most, in perchlorates, where our DFT code's match a calculation with all the electrons."}, "notes": ["A Bader charge is not an oxidation state: in a salt it's usually smaller, and in an alloy it also counts how the atoms share the space.", "Our own script averages the atoms' charges, and gives any maximum of the density on a bond between two like atoms of a non-metal or metalloid to those atoms.", "Electrons between the atoms, as in an electride, count as an atom's unless the density has a maximum there.", "The values leave out spin–orbit coupling."], "structure": {"cell": {"a": 4.341, "c": 3.203}, "sites": [["Ru", "2e", 0, 0.5, 0.5], ["Hf", "1a", 0, 0, 0], ["Ga", "1c", 0.5, 0.5, 0]], "relaxed_in": "r²SCAN", "starting_structure": "a calculated one from the Open Quantum Materials Database"}, "values": {"mean_charges_e": {"Ru": -0.95, "Hf": 1.62, "Ga": 0.28}, "mean_basin_volumes_Å3": {"Ru": 17.9, "Hf": 11.9, "Ga": 12.6}}, "ground_state": {"method": "r²SCAN", "program": "our DFT code", "energy_above_hull_meV_per_atom": 9, "magnetic_order": "none"}, "run_times": {"this_property": ["Our DFT code, r²SCAN single point with Bader charges (4 atoms, 3,388 k-points): 19 s on 4 vCPUs (AMD EPYC)."]}}